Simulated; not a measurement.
{"formula": "KCd4P3", "space_group": "R-3m", "property": "Bader charges", "method": {"name": "r²SCAN, with Bader's analysis of the density", "program": "our DFT code", "known_error": "In our tests on over 100 crystals, our DFT code's and VASP's mean charges of an element differed by 0.01 e in the median, and by about 0.3 e at most, in perchlorates, where our DFT code's match a calculation with all the electrons."}, "notes": ["Sites are numbered by element in the order of the structure's list, and are given only where an element's atoms differ by 0.05 e or more.", "A Bader charge is not an oxidation state: in a salt it's usually smaller, and in an alloy it also counts how the atoms share the space.", "Our own script averages the atoms' charges, and gives any maximum of the density on a bond between two like atoms of a non-metal or metalloid to those atoms."], "caution": "The crystal's structure or ground state is in some doubt; see the notes after the results.", "structure": {"cell": {"a": 4.366, "c": 35.675}, "sites": [["K", "3a", 0, 0, 0], ["Cd", "6c", 0, 0, 0.1982], ["Cd", "6c", 0, 0, 0.409], ["P", "3b", 0, 0, 0.5], ["P", "6c", 0, 0, 0.2706]], "relaxed_in": "r²SCAN", "starting_structure": "a measured one from the Crystallography Open Database"}, "values": {"mean_charges_e": {"K": 0.79, "Cd": 0.59, "P": -1.05}, "charges_of_unlike_sites_e": {"Cd1": 0.63, "Cd2": 0.55, "P1": -1.1, "P2": -1.03}, "mean_basin_volumes_Å3": {"K": 21.3, "Cd": 21.7, "P": 29.3}}, "ground_state": {"method": "r²SCAN", "program": "our DFT code", "energy_above_hull_meV_per_atom": 0, "magnetic_order": "none"}, "notes_on_the_results": {"notes": ["The remaining notes are on the crystal's structure and ground state.", "In r²SCAN, a gap as narrow as this crystal's is often half the real one, or less."]}, "run_times": {"this_property": ["Our DFT code, r²SCAN single point with Bader charges (8 atoms, 242 k-points): 12 s on 4 vCPUs (AMD EPYC)."]}}